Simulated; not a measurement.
{"formula": "Sc8Ru2Ag", "space_group": "Imm2", "property": "plasma frequency and Fermi velocity", "method": {"name": "r²SCAN", "program": "The DFT code and BoltzTraP2 26.3.1", "known_error": "In our tests on 28 metals, its plasma frequencies missed the measured ones by 13% in the median and were mostly too high, most of all in the magnets Fe and FeSn, at 1.7 and 2.6 times the measured."}, "notes": ["BoltzTraP2 interpolated the bands from 408 irreducible k-points. The sums over the Fermi surface are at 300 K, without spin–orbit coupling. The plasma frequency is Drude's, unscreened. All electrons are taken to have one mean free path λ, which isn't calculated. Correlations that make electrons heavier are left out."], "values": {"plasma_frequency_eV": 1.76, "rms_fermi_velocity_1e5_m_per_s": 1.82, "resistivity_times_mean_free_path_1e-16_ohm_m2": 32.1, "lowest_plasma_frequency_eV": 1.24, "highest_plasma_frequency_eV": 2.41, "resistivity_times_mean_free_path_along_best_axis_1e-16_ohm_m2": 18.2, "resistivity_times_mean_free_path_along_worst_axis_1e-16_ohm_m2": 56.1}, "structure": {"cell": {"a": 4.875, "b": 14.594, "c": 6.415}, "sites": [["Sc", "2a", 0, 0, 0], ["Sc", "2b", 0, 0.5, 0.2176], ["Sc", "4d", 0, 0.1621, 0.6309], ["Sc", "4d", 0, 0.2096, 0.0976], ["Sc", "4d", 0, 0.3873, 0.7718], ["Ru", "4d", 0, 0.3288, 0.4004], ["Ag", "2a", 0, 0, 0.4201]], "relaxed_in": "r²SCAN", "starting_structure": "a calculated one from the Alexandria database"}, "ground_state": {"method": "r²SCAN", "program": "dft", "energy_above_hull_meV_per_atom": 34, "magnetic_order": "none"}, "notes_on_the_results": {"notes": ["The plasma frequency is 2.41 eV along a, 1.40 along c and 1.24 along b, with a root mean square of 1.76. On their own k-mesh, these sums have 0.74 states per eV and atom at the Fermi level.", "The resistivity times λ is 18.2 × 10⁻¹⁶ Ω m² along a, 48.4 along c and 56.1 along b, with a harmonic mean of 32.1."]}, "run_times": {"this_property": ["r²SCAN single point with band energies, 5 runs (11 atoms, 200 k-points): from 15 s (bands at 65 k-points) to 42 s (bands at 320 k-points) on 16 vCPUs (AMD EPYC), summing to 2.6 min.", "BoltzTraP2, band interpolation and Boltzmann transport, 3 runs (11 atoms, 7 bands): from 3 s (65 irreducible k-points) to 5 s (408 irreducible k-points) on 4 vCPUs (AMD EPYC), summing to 11 s.", "Together these used 42 vCPU-minutes."]}}